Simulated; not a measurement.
{"formula": "LuIr3B2", "space_group": "P6/mmm", "property": "optical response and colour of a metal", "method": {"name": "r²SCAN", "program": "dft", "known_error": "In our tests on 21 metals, its reflectance near 633 nm missed the measured one by 4 percentage points in the median, but by 19 to 28 in copper, TiN and AuAl₂, and in an earlier test by 38 in VN."}, "notes": ["The spectrum is that of independent particles, without local fields or spin–orbit coupling. The free electrons' damping isn't calculated, but taken as 0.1 eV. The transitions between bands are smeared by 0.1 eV, and their lifetimes, which would smooth peaks and dips, are left out.", "A reflectance is a flat surface's at normal incidence, and the colour is that of its mirror reflection in daylight. They and ε are means over polarisations. The film is free-standing and has that mean ε, and the sunlight is AM1.5G. The sphere is far smaller than the wavelength, and a value for a range is a mean over photon energy. The dip is the lowest clear local minimum from 390 to 750 nm, and its place is only rough.", "The lowest plasmon is taken as the first energy at which ε₁ rises through zero with an ε₂ under 2, or under 5 if that zero is sharp. The strongest peak of energy loss can lie far higher. Over 8 eV ε₁ often grazes zero, so the plasmon can be many eV wide, and another zero could have counted. Its energy hasn't been tested against measurement."], "structure": {"cell": {"a": 5.418, "c": 3.107}, "sites": [["Lu", "1a", 0, 0, 0], ["Ir", "3g", 0.5, 0, 0.5], ["B", "2c", "1/3", "2/3", 0]], "relaxed_in": "r²SCAN", "starting_structure": "a calculated one from the Materials Project"}, "values": {"unscreened_plasma_energy_of_free_electrons_eV": 4.38, "least_unscreened_plasma_energy_over_polarisations_eV": 3.31, "polarisation_of_plasmon_and_onset": "along c", "lowest_plasmon_eV": 22.81, "interband_onset_eV": null, "reflectance_percent": {"450 nm": 46, "550 nm": 56, "633 nm": 54, "650 nm": 53}, "permittivity_at_633_nm": {"ε1": 9.2, "ε2": 17}, "dip_in_reflectance": {"wavelength_nm": 690, "reflectance_percent": 51}, "interband_ε2": {"0.5 eV": 73, "0.75 eV": 36, "1 eV": 26, "1.25 eV": 19, "1.5 eV": 17, "2 eV": 18, "3 eV": 18, "5 eV": 9.2}, "colour_CIELAB": {"L*": 79, "a*": -2, "b*": 8, "C*": 9}, "sunlight_absorbed_by_an_opaque_piece_percent": 44, "daylight_through_a_10_nm_film_percent": 23, "width_of_hyperbolic_range_eV": 0.0, "absorption_of_a_small_sphere_in_water_um2_per_um3": {"400 to 700 nm": 15, "700 to 1350 nm": 4.9}, "mean_interband_ε2_from_800_to_2500_nm": 31}, "ground_state": {"method": "r²SCAN", "program": "dft", "energy_above_hull_meV_per_atom": 14, "magnetic_order": "none"}, "notes_on_the_results": {"notes": ["The free electrons' plasma energy is 4.38 eV (3.3 across c and 6.0 along c). The plasmon is given for light polarised along c, where the crystal conducts best. That polarisation's ε₁ first rises through zero at 2.89 eV, but with an ε₂ of 6.2 that is too damped to count as a plasmon. The lowest zero that is sharp, or has little loss, is the plasmon at 22.81 eV.", "Up to 8 eV, the mean ε₂ of the transitions between bands has a local peak of 22 at 2.1 eV. For light polarised along c, the ε₂ of the transitions between bands is already over 1 at 0.3 eV, the lowest energy that is looked at, so no onset is given. A clear window, in which it stays under 1 just above the plasmon, is looked for only where the plasmon lies under 5 eV.", "At 633 nm, by axis, ε is 20 + 17i across c and −11 + 16i along c. Depending on the polarisation, it reflects 48% across c and 67% along c, a contrast of 20 points by the unrounded values.", "The absorption of a small sphere of it in water has no strong, clear peak between 0.5 and 5 eV, but rises to 39 μm² per μm³ by 5 eV. The sphere's plasmon needs ε₁ near −3.5 and a small ε₂.", "From 0.72 eV to 2.89 eV, ε₁ is negative for one polarisation and positive for another, and that is the widest of several such stretches. But to count as hyperbolic it has to be larger in size than ε₂ in both, and no such range is 0.05 eV wide. Within that stretch it comes nearest at 2.05 eV, where ε is 19 + 24i across c and −11 + 14i along c."]}, "run_times": {"this_property": ["r²SCAN single point with independent-particle optics (6 atoms, 896 k-points, 46 empty bands): 27 min on 4 vCPUs (AMD EPYC)."]}}